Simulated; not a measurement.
{"formula": "BiSI", "space_group": "Pnma", "property": "an insulator's quasiparticle gap, with spin–orbit coupling", "method": {"name": "G₀W₀ with spin–orbit coupling, starting from the crystal as relaxed in r²SCAN+rVV10", "program": "dft", "run_in": "G₀W₀ with spin–orbit coupling", "as_run": ["G₀W₀ from r²SCAN, by the DFT code, on the structure that r²SCAN+rVV10 relaxed in the DFT code, with the screening's full dependence on frequency and without phonons. Each band edge is then moved as spin–orbit coupling moves it in r²SCAN."], "by_quantity": ["band gap, least direct gap: G₀W₀ from r²SCAN, plus r²SCAN's shift by spin–orbit coupling"], "in_general": "One step of many-body perturbation theory corrects the band edges, usually r²SCAN's. With elements beyond Ni, each then moves as spin–orbit coupling moves it in r²SCAN. Excitons and phonons are left out. On 23 heavy-atom crystals it missed measured gaps by 0.2 eV on average and 0.9 at worst, mostly too wide. Beyond those, CsF's was 0.8 too narrow. Copper's filled d levels make gaps about 1 eV too narrow, probably partly because our basis is incomplete. The DFT code calculates the quasiparticle levels, and r²SCAN's with and without the coupling. Our own scripts extrapolate the first in plane waves and k-points, interpolate them onto the crystal's denser bands, and add the coupling's effect.", "caveats": ["No parameter was fitted to measurement, but r²SCAN is G₀W₀'s usual start here because it came nearest to measured gaps in tests, which may have included this crystal."]}, "notes": ["G₀W₀ from r²SCAN, by the DFT code, on the structure that r²SCAN+rVV10 relaxed in the DFT code, with the screening's full dependence on frequency and without phonons. Each band edge is then moved as spin–orbit coupling moves it in r²SCAN."], "caution": "Some of these results are doubtful; see the notes after them.", "values": {"band_gap_by_G₀W₀_plus_r²SCAN's_shift_by_spin–orbit_coupling_in_eV": 1.91, "least_direct_gap_by_G₀W₀_plus_r²SCAN's_shift_by_spin–orbit_coupling_in_eV": 1.93, "excess_of_the_least_direct_gap_over_the_band_gap_by_G₀W₀_plus_r²SCAN's_shift_by_spin–orbit_coupling_in_eV": 0.02}, "structure": {"cell": {"a": 8.578, "b": 4.174, "c": 10.357}, "sites": [["Bi", "4c", 0.1298, 0.25, 0.1232], ["S", "4c", 0.3409, 0.25, 0.4521], ["I", "4c", 0.5094, 0.25, 0.8287]], "relaxed_in": "r²SCAN+rVV10", "starting_structure": "a measured one from the Crystallography Open Database"}, "notes_on_the_results": {"notes": ["Band gap in G₀W₀, with spin–orbit coupling: 1.91 eV, indirect, from a point near k = (0, 0, 0.42) to a point near k = (0.17, 0, 0.33). At their nearest, the two edges' k-points lie 0.13 Å⁻¹ apart. The least direct gap is 1.93 eV, at a point near k = (0, 0, 0.41). Here k is in the reciprocal axes of the conventional cell. Without the coupling the band gap is 2.69 eV. The steps and the error that follow are of that gap.", "In r²SCAN without rVV10, G₀W₀'s two edge states lie 2.10 eV apart. With bare exact exchange in place of r²SCAN's exchange and correlation they would lie 7.6 eV apart, so screening takes back 5.0 eV. The quasiparticles' weights Z are 0.76 at the top and 0.79 at the bottom.", "Convergence: 20 k-points, with the screening and the empty bands cut off at 100 eV, give an unconverged 2.60 eV. Extrapolating the mesh, from 8 and 20 points, changes that by 0.00 eV. Extrapolating the basis, by runs with harder PAW files and cutoffs of up to 260 eV on a coarser mesh, and by a remainder that is fitted to higher cutoffs in small cells, changes it by +0.09 eV. An edge lies between the mesh's points, where the correction is interpolated. The numerical error is about ±0.06 eV, mostly from the basis."], "on_the_method": {"caveats": ["An edge lies between the mesh's points, where the correction is interpolated. The numerical error is about ±0.06 eV, mostly from the basis."], "uncertainty_of_the_calculation": {"band gap": "0.06 eV"}}}, "run_times": {"this_calculation": ["G₀W₀@r²SCAN quasiparticle energies with their ground state, 4 runs (12 atoms): from 12 s (2 k-points, 918 bands, 100 eV screening cutoff) to 95 s (2 k-points, 1,877 bands, 165 eV screening cutoff) on 4 vCPUs, summing to 3.1 min.", "G₀W₀@r²SCAN quasiparticle energies with their ground state, 2 runs (12 atoms): 52 s (20 k-points, 918 bands, 100 eV screening cutoff) and 67 s (2 k-points, 3,622 bands, 260 eV screening cutoff) on 16 vCPUs.", "r²SCAN+rVV10 single point with band energies, 2 runs (12 atoms, 36 k-points): 11 s (bands at 5 k-points) and 22 s (bands at 9 k-points) on 4 vCPUs (Intel Xeon).", "r²SCAN single point, 2 runs (12 atoms): 9 s (36 k-points) and 15 s (120 k-points) on 4 vCPUs (AMD EPYC).", "r²SCAN single point with band energies, 2 runs (12 atoms, 36 k-points): 9 s (bands at 67 k-points) and 10 s (bands at 49 k-points) on 16 vCPUs (AMD EPYC).", "r²SCAN single point with band energies, 3 runs (12 atoms, 36 k-points): from 10 s (bands at 5 k-points) to 12 s (bands at 20 k-points) on 4 vCPUs, summing to 34 s.", "r²SCAN+SOC single point with band energies (12 atoms, 36 k-points, with a search for the band edges over many further k-points): 13 s on 16 vCPUs (AMD EPYC).", "Together these used 59 vCPU-minutes."]}}